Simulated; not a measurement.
{"formula": "RbAgS", "space_group": "Cmcm", "property": "electric field gradients and quadrupole couplings", "method": {"name": "r²SCAN+rVV10", "program": "dft", "known_error": "In our tests on 74 crystals, 83 quadrupole couplings of various elements lay typically 10% from the measured ones, and within 25% four times in five, though small ones can be far off."}, "notes": ["The gradients are for atoms at rest. Vzz is the tensor's principal value of largest size. A coupling is the size of eQVzz/h, for the isotope's tabulated quadrupole moment Q (Stone, IAEA, INDC(NDS)-0833, 2021).", "The remaining notes are on the crystal's structure and ground state.", "r²SCAN+rVV10 puts Cu's and Ag's filled d levels too high, so such a compound's gap is typically 0.6 to 1.1 eV too narrow, and can close."], "structure": {"cell": {"a": 6.591, "b": 8.298, "c": 6.242}, "sites": [["Rb", "4c", 0, 0.3744, 0.25], ["Ag", "4a", 0, 0, 0], ["S", "4c", 0, 0.7858, 0.25]], "relaxed_in": "r²SCAN+rVV10", "starting_structure": "a calculated one from the Open Quantum Materials Database"}, "values": {"sites": {"Rb": {"Vzz_1e21_V_per_m2": -4.75, "asymmetry": 0.35, "Vzz_axis": "along a", "isotope": "87Rb", "quadrupole_coupling_size_MHz": 15.3, "highest_NQR_line_MHz": 7.83}, "Ag": {"Vzz_1e21_V_per_m2": -23.2, "asymmetry": 0.01}, "S": {"Vzz_1e21_V_per_m2": -8.57, "asymmetry": 0.4, "isotope": "33S", "quadrupole_coupling_size_MHz": 14.4, "highest_NQR_line_MHz": 7.38}}}, "ground_state": {"method": "r²SCAN+rVV10", "program": "dft", "energy_above_hull_meV_per_atom": 0, "magnetic_order": "none"}, "notes_on_the_results": {"notes": ["The remaining notes are on the crystal's structure and ground state.", "An estimate puts this formula's other structure higher. It rests on a stored DFT result in the DFT code's r²SCAN, shifted by a fit to the scale of the DFT code's r²SCAN+rVV10. Only the shift depends on a structure that a learned potential relaxed."]}, "run_times": {"this_property": ["r²SCAN+rVV10 single point with electric field gradients (6 atoms, 216 k-points): 17 s on 4 vCPUs (Intel Xeon)."]}}